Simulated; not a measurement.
{"formula": "AgPdCrO4", "space_group": "Imma", "property": "altermagnetism and spin splitting", "method": {"name": "r²SCAN+U (U = 1 eV on Cr)", "program": "dft", "known_error": "Its classing of a given order agreed with a second analysis for all 137 antiferromagnets in our tests, so it is as sure as the calculated order and structure."}, "notes": ["The remaining notes are on the crystal's structure and ground state.", "In our tests on oxides, the gap in r²SCAN with a U missed measured ones by 0.5 eV on average, and was about as often too wide as too narrow.", "r²SCAN+U can choose the wrong magnetic order, or give one to a crystal that really has none."], "values": {"is_altermagnet": false, "largest_spin_moment_within_a_sphere_μB": 2.4, "best_other_order_less_best_altermagnet_meV_per_magnetic_atom": -11}, "structure": {"cell": {"a": 6.046, "b": 6.339, "c": 8.677}, "sites": [["Ag", "4e", 0, 0.25, 0.6401], ["Pd", "4a", 0, 0, 0], ["Cr", "4c", 0.25, 0.25, 0.25], ["O", "8h", 0, 0.0469, 0.2324], ["O", "8i", 0.2133, 0.25, 0.0203]], "relaxed_in": "r²SCAN+U (U = 1 eV on Cr)", "starting_structure": "a calculated one from the Alexandria database"}, "ground_state": {"method": "r²SCAN+U", "program": "dft", "energy_above_hull_meV_per_atom": 46, "magnetic_order": "antiferromagnetic"}, "notes_on_the_results": {"notes": ["In the calculated order, spins are opposed in all of the Cr–Cr pairs at 3.02 Å. The real crystal's pattern can be another.", "It isn't an altermagnet, since a translation takes one spin's atoms to the other's, which makes the two spins' bands the same at every k-point. Of the orders that were searched, the best altermagnet lies 11 meV per Cr higher. That compares the best order of each sort on the structure and k-points of the search's rougher runs, and so leaves out what each gains by relaxing."]}}